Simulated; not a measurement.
{"formula": "Na3LiP2O7", "space_group": "C222_1", "property": "Bader charges", "method": {"name": "r²SCAN, with Bader's analysis of the density", "program": "our DFT code", "known_error": "In our tests on over 100 crystals, our DFT code's and VASP's mean charges of an element differed by 0.01 e in the median, and by about 0.3 e at most, in perchlorates, where our DFT code's match a calculation with all the electrons."}, "notes": ["A Bader charge is not an oxidation state: in a salt it's usually smaller, and in an alloy it also counts how the atoms share the space.", "Our own script averages the atoms' charges, and gives any maximum of the density on a bond between two like atoms of a non-metal or metalloid to those atoms.", "The remaining notes are on the crystal's structure and ground state.", "The gap in r²SCAN is typically 20 to 30% too narrow, by our tests."], "values": {"mean_charges_e": {"Na": 0.89, "Li": 0.9, "P": 3.86, "O": -1.61}, "mean_basin_volumes_Å3": {"Na": 8.6, "Li": 3.0, "P": 2.8, "O": 16.8}}, "structure": {"cell": {"a": 5.485, "b": 9.108, "c": 12.2}, "sites": [["Na", "4a", 0.1544, 0, 0], ["Na", "8c", 0.1271, 0.3268, 0.8802], ["Li", "4b", 0, 0.0399, 0.25], ["P", "8c", 0.1419, 0.3326, 0.1481], ["O", "4b", 0, 0.4097, 0.25], ["O", "8c", 0.0429, 0.3254, 0.4442], ["O", "8c", 0.147, 0.0621, 0.6276], ["O", "8c", 0.227, 0.1821, 0.1871]], "relaxed_in": "r²SCAN", "starting_structure": "a calculated one from the Materials Project"}, "ground_state": {"method": "r²SCAN", "program": "our DFT code", "energy_above_hull_meV_per_atom": 0, "magnetic_order": "none"}, "run_times": {"this_property": ["Our DFT code, r²SCAN single point with Bader charges (26 atoms, 147 k-points): 16 s on 16 vCPUs (AMD EPYC)."]}}